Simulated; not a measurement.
{"formula": "CaBeB2O5", "space_group": "P2_1/c", "property": "elastic stiffness", "method": {"name": "r²SCAN, from the stresses under strains of about 1% with the atoms relaxed, at 0 K", "program": "dft", "known_error": "In our tests of r²SCAN on semiconductors and insulators without moments, the bulk modulus was typically 6% from the measured one (167 crystals), and the shear modulus 4%, mostly too high (57)."}, "notes": ["The constants are the independent ones, in Voigt's notation, with x along a and y in the plane of a and b.", "The first three moduli are a polycrystal's, as Hill's means of Reuss's and Voigt's bounds, and they give the sound speeds and the Debye temperature. The hydrostatic bulk modulus is a single crystal's, in the limit of zero pressure. The minimum conductivity is Cahill's estimate of what vibrations alone would carry in the same solid fully disordered, at high temperature, and isn't the crystal's.", "An elastically stable crystal can still have unstable vibrations.", "The remaining notes are on the crystal's structure and ground state.", "The gap in r²SCAN is typically 20 to 30% too narrow, by our tests."], "caution": "Some of these results are doubtful; see the notes after them.", "values": {"bulk_modulus_GPa": 70.1, "shear_modulus_GPa": 66.2, "young_modulus_GPa": 151, "poisson_ratio": 0.14, "elastically_stable": true, "elastic_constants_GPa": {"C11": 309, "C12": 74.1, "C13": 41.8, "C22": 90.0, "C23": 1.5, "C33": 137, "C44": 41.9, "C55": 89.4, "C66": 97.5, "C15": -0.8, "C25": 2.7, "C35": 12.6, "C46": 1.2}, "density_g_per_cm3": 3.06, "hydrostatic_bulk_modulus_GPa": 54.4, "bulk_modulus_bounds_GPa": [54.4, 85.7], "shear_modulus_bounds_GPa": [58.7, 73.7], "universal_anisotropy_index": 1.9, "bulk_over_shear_modulus": 1.06, "young_moduli_along_x_y_z_GPa": [236, 71.6, 129], "linear_compressibilities_along_x_y_z_per_TPa": [-0.52, 11.5, 7.46], "longitudinal_sound_speed_km_per_s": 7.19, "transverse_sound_speed_km_per_s": 4.65, "mean_sound_speed_km_per_s": 5.11, "debye_temperature_K": 728, "minimum_lattice_thermal_conductivity_W_per_m_K": 2.1}, "structure": {"cell": {"a": 5.183, "b": 3.73, "c": 17.171, "beta": 99.62}, "sites": [["Ca", "4e", 0.225, 0.1298, 0.4268], ["Be", "4e", 0.1055, 0.2498, 0.2109], ["B", "4e", 0.2955, 0.5187, 0.5954], ["B", "4e", 0.4032, 0.7336, 0.7874], ["O", "4e", 0.0753, 0.0854, 0.1236], ["O", "4e", 0.16, 0.5358, 0.783], ["O", "4e", 0.2886, 0.7326, 0.5316], ["O", "4e", 0.372, 0.0047, 0.7234], ["O", "4e", 0.4585, 0.6042, 0.3672]], "relaxed_in": "r²SCAN", "starting_structure": "a measured one from the Crystallography Open Database"}, "ground_state": {"method": "r²SCAN", "program": "dft", "energy_above_hull_meV_per_atom": 0, "magnetic_order": "none"}, "notes_on_the_results": {"notes": ["The crystal is so anisotropic that its polycrystal's bulk modulus, and what follows from that, is only a rough guide."]}, "run_times": {"this_property": ["r²SCAN relaxation in a fixed cell for the elastic constants, 9 runs (36 atoms, 60 k-points): from 14 s (2 steps) to 29 s (6 steps) on 16 vCPUs (AMD EPYC), summing to 3.3 min."]}}